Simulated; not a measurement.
{"formula": "C12H11NO2S2", "space_group": "P-1", "property": "effective masses", "method": {"name": "r²SCAN+rVV10 without spin–orbit coupling or phonons, as the bare bands' conductivity masses, averaged over each edge's carriers at 300 K", "program": "The DFT code and BoltzTraP2 26.3.1"}, "notes": ["A carrier's mass is the harmonic mean over directions.", "The distance to the next band is the least at one k-point, among the states within 0.1 eV of the edge.", "Values are capped at 50 mₑ. A heavier mass is only rough, and the interpolation's noise can make it far too light.", "Coordinates of k are in the reciprocal axes of the conventional cell.", "The remaining notes are on the crystal's structure and ground state.", "In a crystal of molecules, the gap in r²SCAN+rVV10 was typically 35 to 45% narrower than by G₀W₀ in our tests."], "structure": {"cell": {"a": 6.504, "b": 7.577, "c": 11.847, "alpha": 87.83, "beta": 91.27, "gamma": 71.13}, "sites": [["C", "2i", 0.0191, 0.4458, 0.3192], ["C", "2i", 0.1928, 0.4545, 0.257], ["C", "2i", 0.2074, 0.6372, 0.2529], ["C", "2i", 0.2125, 0.9489, 0.9132], ["C", "2i", 0.2995, 0.6653, 0.5776], ["C", "2i", 0.2995, 0.2114, 0.9118], ["C", "2i", 0.3033, 0.3907, 0.9213], ["C", "2i", 0.3794, 0.8286, 0.5491], ["C", "2i", 0.3774, 0.6918, 0.1961], ["C", "2i", 0.3855, 0.8747, 0.205], ["C", "2i", 0.4513, 0.083, 0.8493], ["C", "2i", 0.4676, 0.437, 0.8657], ["H", "2i", 0.0818, 0.9454, 0.8547], ["H", "2i", 0.1852, 0.4917, 0.9695], ["H", "2i", 0.2417, 0.8449, 0.9831], ["H", "2i", 0.2619, 0.9332, 0.4935], ["H", "2i", 0.2624, 0.6036, 0.501], ["H", "2i", 0.269, 0.9742, 0.2546], ["H", "2i", 0.3026, 0.3353, 0.218], ["H", "2i", 0.4078, 0.8946, 0.6257], ["H", "2i", 0.4175, 0.5575, 0.6312], ["H", "2i", 0.4745, 0.5769, 0.8718], ["H", "2i", 0.5326, 0.7793, 0.506], ["O", "2i", 0.1593, 0.1316, 0.9578], ["O", "2i", 0.4089, 0.9179, 0.8523], ["N", "2i", 0.0543, 0.764, 0.3072], ["S", "2i", 0.0517, 0.7522, 0.6548], ["S", "2i", 0.1098, 0.3356, 0.6342]], "relaxed_in": "r²SCAN+rVV10", "starting_structure": "a measured one from the Crystallography Open Database"}, "values": {"electron_mass_mₑ": 3.6, "electron_masses_by_direction_mₑ": {"at 11° from a": 1.6, "at 9° from [011]": 6.8, "at 23° from the normal to the ac plane": 14}, "electron_density_of_states_mass_mₑ": 5.5, "effective_density_of_conduction_states_at_300_K_per_cm3": 3.3e+20, "conduction_bottom_at": "near k = (0, 0.25, 0)", "distance_to_the_next_conduction_band_eV": 0.0, "hole_mass_mₑ": 8.6, "hole_masses_by_direction_mₑ": {"at 6° from [11−1]": 3.6, "at 25° from [101]": 19, "at 27° from the normal to the ac plane": "over 50"}, "hole_density_of_states_mass_mₑ": 10, "effective_density_of_valence_states_at_300_K_per_cm3": 7.9e+20, "valence_top_at": "near k = (0.38, 0.38, 0.17)", "distance_to_the_next_valence_band_eV": 0.15}, "ground_state": {"method": "r²SCAN+rVV10", "program": "dft", "energy_above_hull_meV_per_atom": 239, "magnetic_order": "none"}, "notes_on_the_results": {"notes": ["Holes, whose edge lies at a point near k = (0.38, 0.38, 0.17): 3.57 mₑ at 6° from [11−1], 19.2 at 25° from [101] and 55 at 27° from the normal to the ac plane, with a harmonic mean of 8.56. Their density-of-states mass, with all bands and valleys, is 9.97 mₑ. At the edge's own wavevector, the next band lies 0.31 eV lower. Among the states within 0.1 eV of the edge, that vertical distance falls to about 0.15 eV.", "The remaining notes are on the crystal's structure and ground state.", "Its volume ends 6% smaller than in the measured structure from which it began. The calculation leaves out thermal and zero-point expansion."], "on_the_method": {"known_error": "We have no test on crystals of molecules or on bands as narrow as its electrons' and holes', whose masses depend strongly on the functional, and whose real carriers often hop as small polarons."}}, "run_times": {"this_property": ["r²SCAN+rVV10 single point with band energies, 6 runs (56 atoms, 18 k-points): from 6 s (bands at 2 k-points) to 83 s (bands at 320 k-points) on 16 vCPUs, summing to 3.5 min.", "BoltzTraP2, band interpolation and Boltzmann transport (56 atoms, 6 bands, 586 irreducible k-points): 5 s on 4 vCPUs (AMD EPYC).", "Together these used 57 vCPU-minutes."]}}